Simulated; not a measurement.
{"formula": "FeSn2O2Cl2", "space_group": "C2/m", "property": "refractive index and optical absorption", "method": {"name": "r²SCAN+U+rVV10 by independent particles, moved to HSE06's gap, without excitons, local fields, phonons or spin–orbit coupling", "program": "dft", "known_error": "We have no test on magnets, and in our tests on 54 other crystals with direct gaps over 1.2 eV, it missed the refractive index measured below the gap by 3% on average."}, "notes": ["In a magnet one shift for all transitions is crude, and those within an ion's own shell, which colour many such crystals, are missing. Local fields would lower the index and the absorption most for light polarised perpendicular to its layers. In our tests on four layered semiconductors, that index less the one within the layers was 0.2 to 0.6 too high, so a large birefringence may be half the real one, and a small one many times too small or of the wrong sign.", "The onsets share the error of HSE06's gap. In our tests on 44 magnetic insulators of 3d metals, HSE06 missed the measured gap, mostly an edge of absorption, by 0.7 eV on average, and was usually too wide.", "The remaining notes are on the crystal's structure and ground state.", "In our tests on oxides, the gap in r²SCAN with a U missed measured ones by 0.5 eV on average, and was about as often too wide as too narrow.", "r²SCAN+U+rVV10 can choose the wrong magnetic order, or give one to a crystal that really has none."], "structure": {"cell": {"a": 11.759, "b": 3.591, "c": 7.802, "beta": 124.32}, "sites": [["Fe", "2a", 0, 0, 0], ["Sn", "4i", 0.1844, 0, 0.7697], ["O", "4i", 0.1902, 0, 0.057], ["Cl", "4i", 0.4229, 0, 0.7256]], "relaxed_in": "r²SCAN+U+rVV10 (U = 2.5 eV on Fe)", "starting_structure": "a calculated one from the Alexandria database"}, "values": {"refractive_index_at_long_wavelengths": 2.23, "electronic_permittivity": 4.97, "refractive_index_at_589_nm": 2.35, "refractive_index_at_589_nm_by_polarisation": {"nearly perpendicular to the ab plane": 2.23, "along b": 2.35, "at 6° from a": 2.47}, "birefringence_at_long_wavelengths": 0.182, "birefringence_at_589_nm": 0.249, "abbe_number": 12, "onset_of_direct_absorption_at_1_per_μm_eV": 3.02, "onset_above_band_gap_eV": 0.2, "onset_of_direct_absorption_at_10_per_μm_eV": 3.59, "direct_absorption_at_589_nm_per_μm": 0, "efficiency_of_an_ideal_solar_cell_0.5_μm_thick_by_direct_absorption_percent": 4.0}, "ground_state": {"method": "r²SCAN+U+rVV10", "program": "dft", "energy_above_hull_meV_per_atom": 0, "magnetic_order": "antiferromagnetic"}, "notes_on_the_results": {"notes": ["Every transition is moved up by 0.32 eV, which makes the least direct gap 2.99 eV, as in HSE06. The band gap in HSE06 is 2.81 eV, and without phonons nothing is absorbed between the two.", "The transition across r²SCAN+U+rVV10's least direct gap is forbidden or nearly so: its Kane energy 2|p|²/m is under 0.01 eV. The first transition at that point whose mean Kane energy is 1 eV or more lies 1.00 eV higher.", "Some polarisation reaches 1 per μm at 2.99 eV, and at 3.40 eV all of them do, a spread of 0.41 eV. The first polarisation lies nearly perpendicular to the bc plane and the last along b, 90° apart.", "Up to 10 eV, the mean ε₂, smoothed by 0.1 eV, has peaks of 5.9 at 4.5 eV and 6.0 at 6.5 eV.", "Sunlight (AM1.5G) offers 3.0 mA/cm² above the band gap of 2.81 eV, of which a film 500 nm thick on a mirror, with no reflection at its front, absorbs 1.7 by direct transitions. With only the radiative loss of a perfect absorber with that gap, a film's efficiency would be 4.0%."]}, "run_times": {"this_property": ["HSE06 single point with band energies, 2 runs (14 atoms, 30 k-points, bands at 10 k-points, spin-polarised): 52 to 77 s each on 16 vCPUs (Intel Xeon).", "PBEsol+U single point, 2 runs (14 atoms, 12 k-points, spin-polarised): 10 to 11 s each on 4 vCPUs (Intel Xeon).", "PBEsol+U search for the lowest filling of the orbitals (14 atoms, 12 k-points, spin-polarised, light settings): 43 s on 4 vCPUs (Intel Xeon).", "r²SCAN+U+rVV10 single point with independent-particle optics (14 atoms, 144 k-points, 72-point k-mesh for the optics, 133 bands, k·p interpolation between the k-points, spin-polarised): 1.7 min on 16 vCPUs (Intel Xeon).", "r²SCAN+U+rVV10 single point with independent-particle optics (14 atoms, 144 k-points, 1 k-point for the optics, 36 empty bands, spin-polarised): 34 s on 16 vCPUs (Intel Xeon).", "Together these used 75 vCPU-minutes."]}}